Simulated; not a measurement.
{"formula": "ZrNb(PO4)3", "space_group": "R3c", "property": "dielectric response", "method": {"name": "r²SCAN perturbation theory, at 0 K", "program": "dft", "known_error": "In our tests against measurements, in r²SCAN, electronic permittivities under 5, in transition metals' compounds, were typically 10% off (4 crystals), and static ones under 20 were 4% off (85, mostly measured at room temperature)."}, "notes": ["The indices and the reflectance, at normal incidence, hold well below the gap and above the vibrations, and the polarisability is by Clausius and Mossotti's relation. A single permittivity is a mean over directions, and the single index and the reflectance follow from the mean electronic permittivity. The principal indices are listed lowest first, and the birefringence is their spread.", "Tensors have x along a and y in the plane of a and b, and a Born tensor is that of the atom at its site's listed position, with a row for each direction of the field. An element's sites are numbered in the structure's order.", "The listed frequencies are harmonic, at Γ and transverse, with each degenerate set given once. Stability away from Γ wasn't calculated.", "The static permittivity is for a cell that keeps its shape, so it leaves out any part from a piezoelectric strain.", "The remaining notes are on the crystal's structure and ground state.", "In a wide-gap oxide of Ti, V, Nb, Ta, Mo or W, the gap in r²SCAN is typically 0 to 15% below the measured edge of absorption, by our tests."], "structure": {"cell": {"a": 8.811, "c": 22.519}, "sites": [["Zr", "6a", 0, 0, -0.0022], ["Nb", "6a", 0, 0, 0.2159], ["P", "18b", 0.0584, 0.3805, 0.2749], ["O", "18b", 0.0201, 0.1954, 0.5537], ["O", "18b", 0.0463, 0.2002, 0.2653], ["O", "18b", 0.1418, 0.458, 0.6182], ["O", "18b", 0.1755, 0.4663, 0.3299]], "relaxed_in": "r²SCAN", "starting_structure": "a calculated one from the Materials Project"}, "values": {"static_permittivity": 10.6, "electronic_permittivity": 3.13, "ionic_permittivity": 7.43, "refractive_index": 1.77, "principal_refractive_indices": [1.746, 1.782, 1.782], "birefringence": 0.036, "reflectance_below_the_gap": 0.077, "electronic_polarisability_Å3_per_formula_unit": 25.0, "static_permittivity_tensor": [[10.7, 0, 0], [0, 10.7, 0], [0, 0, 10.3]], "electronic_permittivity_tensor": [[3.18, 0, 0], [0, 3.18, 0], [0, 0, 3.05]], "born_charges_e": [{"site": "Zr", "mean": 5.75, "tensor": [[5.9, 0.19, 0], [-0.19, 5.9, 0], [0, 0, 5.44]]}, {"site": "Nb", "mean": 7.01, "tensor": [[7.02, -0.3, 0], [0.3, 7.02, 0], [0, 0, 6.99]]}, {"site": "P", "mean": 4.76, "tensor": [[4.41, 0.19, -0.27], [0.09, 5.4, 0.8], [-0.95, 1.18, 4.47]]}, {"site": "O1", "mean": -2.05, "tensor": [[-1.65, 0.73, 0.7], [0.65, -2.08, -1.08], [0.45, -1.03, -2.42]]}, {"site": "O2", "mean": -2.46, "tensor": [[-1.4, 1.02, 0.53], [1.08, -4.1, -1.52], [0.71, -1.74, -1.88]]}, {"site": "O3", "mean": -2.23, "tensor": [[-1.6, -0.95, -0.5], [-0.95, -3.5, -0.91], [-0.72, -1.2, -1.59]]}, {"site": "O4", "mean": -2.27, "tensor": [[-1.42, -0.72, -0.73], [-0.8, -2.68, -1.73], [-0.68, -1.58, -2.72]]}], "infrared_active_frequencies_cm-1": [46, 108, 113, 126, 137, 140, 155, 164, 168, 173, 196, 210, 243, 252, 254, 277, 289, 304, 306, 311, 313, 346, 373, 406, 411, 414, 431, 432, 549, 558, 561, 576, 598, 601, 625, 628, 650, 906, 919, 923, 976, 1003, 1080, 1086, 1091, 1104, 1108, 1120, 1228], "permittivity_that_each_adds": [0.02, 0.02, 0.02, 0.01, 0.0, 0.03, 0.01, 0.05, 0.24, 0.05, 0.0, 0.12, 0.05, 0.29, 0.67, 0.1, 0.63, 0.01, 0.2, 1.14, 2.33, 0.05, 0.02, 0.0, 0.01, 0.0, 0.0, 0.0, 0.0, 0.0, 0.0, 0.0, 0.0, 0.0, 0.04, 0.0, 0.0, 0.52, 0.25, 0.0, 0.12, 0.04, 0.02, 0.17, 0.1, 0.01, 0.03, 0.03, 0.02], "other_optical_frequencies_cm-1": [57, 140, 166, 197, 247, 271, 312, 367, 436, 443, 566, 587, 654, 991, 1099, 1191, 1287], "highest_polar_longitudinal_frequency_cm-1": 1266}, "ground_state": {"method": "r²SCAN", "program": "dft", "energy_above_hull_meV_per_atom": 0, "magnetic_order": "none"}, "notes_on_the_results": {"notes": ["Of the 7.43 that the ions add to the mean permittivity, 2.33 comes from the vibration at 313 cm⁻¹ (kinetic energy 64% O, 20% Nb and 12% Zr), 1.14 from that at 311 cm⁻¹ (81% O) and 0.67 from that at 254 cm⁻¹ (72% O, 15% Nb and 11% Zr). The lowest vibration that adds 0.1 or more is at 168 cm⁻¹ (38% O, 23% Nb, 20% P and 19% Zr), and adds 0.24. The polar vibrations' mean frequency, weighted by what each adds and taken over inverse squares, is 301 cm⁻¹. That leaves out those under 140 cm⁻¹, which together add only 0.08.", "The lowest optical vibration's kinetic energy is 90% O, and the highest one's 66% O and 34% P."]}, "run_times": {"this_property": ["r²SCAN DFPT Γ-point phonons, permittivity and Born charges with their ground state (34 atoms, 25 k-points, further k-points of its own for the field's response): 1.9 min on 16 vCPUs (AMD EPYC)."]}}